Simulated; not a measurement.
{"formula": "FeNiRh2", "space_group": "I4/mmm", "property": "magnetocrystalline anisotropy and orbital moments", "method": {"name": "r²SCAN with spin–orbit coupling, in the projected form, by second variation, summed by tetrahedra", "program": "dft", "known_error": "On 20 ferromagnetic metals in our tests, given their measured structures and orders, it had the measured easy direction for 16 and the anisotropy constant within a factor of two for 10, but another order can reverse its sign. r²SCAN has no unique form for spins that can tilt. On 60 random magnets with small cells, in the DFT code but with smearing, older PAW data and coarser k-meshes, the spin–orbit part in its multicollinear form, which we trust less, differed from the projected form's by a median of 21%, and had the other sign for 6. In the projected form, second variation came within 10% of self-consistent runs for 56 of the 58 of those that had both."}, "notes": ["These values belong to the calculated collinear order, which may well not be the real one, and another order would have others.", "The anisotropy is for 0 K, and includes the dipolar energy. We haven't tested the orbital moments against measurements.", "The remaining notes are on the crystal's structure and ground state.", "r²SCAN puts the magnetic metals Cr, Fe and Co too low in energy beside many of their compounds, so one that has been made can seem unstable, most of all where that element is among its competing phases.", "r²SCAN can give a metal moments that are too large, or that the real one lacks, and can choose the wrong order."], "caution": "Some of these results are doubtful; see the notes after them.", "structure": {"cell": {"a": 3.846, "c": 6.872}, "sites": [["Fe", "2a", 0, 0, 0], ["Ni", "2b", 0, 0, 0.5], ["Rh", "4d", 0, 0.5, 0.25]], "relaxed_in": "r²SCAN", "starting_structure": "a calculated one from the Alexandria database"}, "values": {"anisotropy_constant_MJ_per_m3": 0.039, "anisotropy_energy_meV_per_magnetic_atom": 0.0062, "easy_axis": "[110]", "hard_axis": "[1 −1 0]", "direction_is_clear_of_the_k_point_error": false, "orbital_moments_μB": {"spins along [110]": {"Fe": 0.056, "Ni": 0.058}, "spins along c": {"Fe": 0.044, "Ni": 0.069}}}, "ground_state": {"method": "r²SCAN", "program": "dft", "energy_above_hull_meV_per_atom": 52, "magnetic_order": "antiferromagnetic"}, "notes_on_the_results": {"notes": ["In the calculated order, spins are opposed in half of the Fe–Ni pairs at 2.72 Å and in none at 3.44 Å. The real crystal's pattern can be another.", "Spin–orbit coupling is added to the collinear state by second variation. In r²SCAN the spin moments within atomic spheres are Fe ±3.28, Ni ±0.94 μB. The magnetic atoms are taken to be those of Fe and Ni.", "The easiest direction comes out as [110]. Spins along c cost 0.0062 meV per magnetic atom more, and along [1 −1 0], the hardest, 0.0195. The barrier between the first two is K = 0.039 MJ/m³, to within about 0.047 from the k-points and how they are summed. K is too near its error, so which direction is easier isn't settled. The order has less symmetry than the crystal, and this is for the domain whose spins are reversed by the shortest step along [1 −1 1] and kept by that along [111].", "In meV per magnetic atom, the energy along c less that along [110] is made of +0.0125 from spin–orbit coupling in second variation with smearing, −0.0149 from removing the smearing and +0.0087 from the dipolar fields between the atoms (without a sample's shape). Half the change in each element's spin–orbit energy is Fe +0.1680, Ni +0.1016, Rh −0.2718. That splits what two elements cause together equally between them, and would add up to the first part if second order were exact. The shares leave out what removing the smearing adds, so they are at best a rough guide to which element causes the anisotropy.", "Orbital moments are means over a site's atoms, projected on orthogonalised (Löwdin) atomic orbitals, in second variation, and positive where parallel to the atom's spin.", "The elements' parts nearly cancel, so second variation may be far off a self-consistent result.", "The dipolar part is summed over the spin density of the run without spin–orbit coupling. It leaves out each atom's field on itself, taking an atom to be all the points that lie nearest to it.", "In its projected form, r²SCAN sees the spin density only along the direction that is being tested, so a tilt of the spins away from that direction has no exchange field.", "By the DFT code's own check, second variation's spin–orbit part may be off even in sign, through terms of higher order in the coupling or too coarse a k-mesh.", "The finest k-mesh has 4,000 points. The directions' energies are summed on it by tetrahedra, which have no smearing but converge more slowly with the k-mesh. The density, the spin and orbital moments and the elements' shares have a Gaussian smearing of 0.1 eV. The PAW data and the cutoff, of 561 eV, are the defaults of the DFT code.", "The remaining notes are on the crystal's structure and ground state.", "A non-collinear magnetic order, of which none was calculated, is likely to be lower.", "In its magnetic order, a distortion strains the crystal by up to 0.3%, which is averaged out in the structure that is given."]}, "run_times": {"this_property": ["r²SCAN single point (8 atoms, 500 k-points, spin-polarised): 35 s on 4 vCPUs (Intel Xeon).", "NumPy and SciPy, dipolar sum over the spin density: 4 s on 4 vCPUs (Intel Xeon).", "r²SCAN single point with force-theorem magnetic anisotropy, continued from the converged state (8 atoms, 500 k-points, 4,000-point k-mesh for the non-self-consistent bands, spin-polarised): 5.8 min on 4 vCPUs (Intel Xeon).", "Together these used 26 vCPU-minutes."]}}